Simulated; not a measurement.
{"formula": "La3Y2Sn3", "space_group": "P6_3/mcm", "property": "relaxed structure and formation energy", "method": {"name": "r²SCAN", "program": "dft", "known_error": "On alloys and other crystals with few anions or none in our tests, it missed measured formation enthalpies by 0.05 eV per atom and volumes by 1.5% on average. Its competing phases and elements may have used any of our builds. Put on one zero, their energies agreed within 0.13 meV per atom in nine of ten, but about one magnetic run in fifty ended in another state."}, "notes": ["A learned potential took the relaxation's first steps, and DFT finished it. No distortion of lower symmetry was looked for, except any that an order of spins or orbitals brings, so the crystal may be unstable against one.", "The values with spin–orbit coupling rest on a further run, with no atom moved and the spins started along c. All the others leave it out.", "The hull is built from a list of measured and predicted phases of these elements, in the same method. Most of those were relaxed by a learned potential and then loosely by DFT, which in a few left the potential's cell as it was.", "In our tests the cohesive energies of 22 transition metals missed by 0.4 eV per atom on average, and a compound carries its elements' errors in proportion.", "The states at the Fermi level are averaged over about 0.1 eV.", "The formation energy is relative to double hcp La, hcp Y (ferromagnetic in r²SCAN, unlike the real metal; the moments lower that metal by about 40 meV per Y atom) and grey Sn.", "Our list of phases has no other structure of this formula, so none was compared.", "r²SCAN puts grey tin, the reference for Sn, about 0.1 eV per atom too far below white tin, the metal (against the real difference in Mehl et al., arXiv:2010.07168). So a metal's formation energy can be about 0.1 eV too high for each Sn atom, as our fit to measured intermetallics also finds, with a wide scatter. That changes its energy above the hull only where elemental Sn is a competing phase.", "r²SCAN can give a metal moments that are too large, or that the real one lacks, and can choose the wrong order."], "structure": {"cell": {"a": 9.367, "c": 6.776}, "sites": [["La", "6g", 0.2564, 0, 0.25], ["Y", "4d", "1/3", "2/3", 0], ["Sn", "6g", 0.6075, 0, 0.25]], "relaxed_in": "r²SCAN", "before_relaxation": {"source": "a calculated one from the Alexandria database", "space_group": "P6_3/mcm", "cell": {"a": 9.33, "c": 6.749}, "sites": [["La", "6g", 0.2459, 0, 0.25], ["Y", "4d", "1/3", "2/3", 0], ["Sn", "6g", 0.6024, 0, 0.25]]}}, "values": {"formation_energy_eV_per_atom": -0.838, "energy_above_hull_meV_per_atom": 15, "cohesive_energy_eV_per_atom": 4.57, "band_gap_eV": 0.0, "states_at_fermi_level_per_eV_per_atom": 0.53, "unenhanced_sommerfeld_coefficient_mJ_per_K2_per_mol_of_atoms": 1.26, "density_g_per_cm3": 6.13, "volume_Å3_per_atom": 32.18, "magnetic_order": "ferromagnetic", "kind_of_order_is_decided_in_this_method": true, "net_moment_μB_per_formula_unit": 2.62, "formation_energy_with_spin_orbit_eV_per_atom": -0.841, "band_gap_with_spin_orbit_eV": 0.0, "states_at_fermi_level_with_spin_orbit_per_eV_per_atom": 0.53, "dimensions_of_bonding": 3, "is_polar": false, "nearest_neighbours_Å": {"La–Sn": 3.23, "Y–Sn": 3.35}, "neighbours": {"La": "5 Sn (2 at 3.23, 1 at 3.29 and 2 at 3.62 Å), 4 Y at 3.92 Å and 6 La (4 at 4.15 and 2 at 4.16 Å)", "Y": "6 Sn at 3.35 Å, 2 Y at 3.39 Å and 6 La at 3.92 Å", "Sn": "5 La (2 at 3.23, 1 at 3.29 and 2 at 3.62 Å) and 4 Y at 3.35 Å"}, "shortest_distances_of_other_pairs_Å": {"Sn–Sn": 3.94}, "lowest_mixture_of_other_formulas": [{"formula": "La4YSn3", "space_group": "I4/mcm", "share_of_atoms": 0.75, "formation_energy_eV_per_atom": -0.849, "structure_is_by_analogy": true}, {"formula": "Y5Sn3", "space_group": "P6_3/mcm", "share_of_atoms": 0.25, "formation_energy_eV_per_atom": -0.866, "structure_is_from": "the Materials Project"}], "energy_above_that_mixture_meV_per_atom": 15}, "notes_on_the_results": {"notes": ["The relaxed crystal is itself among the listed phases, one from Alexandria."]}, "run_times": {"relaxation_and_ground_state": ["The learned potential PET-MAD, first guess at the structure, which DFT may not use (16 atoms): 17 s on 4 vCPUs (Intel Xeon).", "r²SCAN single point, 2 runs (16 atoms): 25 s (150 k-points, light settings) and 49 s (36 k-points, spin-polarised) on 4 vCPUs (AMD EPYC).", "r²SCAN single point, 10 runs (16 atoms, spin-polarised): from 14 s to 70 s (both of those: 150 k-points, light settings) on 16 vCPUs, summing to 6.1 min.", "r²SCAN relaxation, 2 runs (16 atoms, spin-polarised): 40 s (96 k-points, 6 steps) and 95 s (216 k-points, 5 steps) on 16 vCPUs (AMD EPYC).", "r²SCAN single point with band energies (16 atoms, 216 k-points, bands at 68 k-points, spin-polarised): 55 s on 16 vCPUs (AMD EPYC).", "r²SCAN single point with density of states (16 atoms, 45 k-points, 360-point k-mesh for the density of states, spin-polarised): 26 s on 16 vCPUs (AMD EPYC).", "r²SCAN+SOC single point with density of states (16 atoms, 45 k-points, 360-point k-mesh for the density of states): 62 s on 16 vCPUs (AMD EPYC).", "Together these used 3.0 vCPU-hours."]}}